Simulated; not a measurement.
{"formula": "SrCaZnSbAs", "space_group": "Cmc2_1", "property": "electric field gradients and quadrupole couplings", "method": {"name": "r²SCAN+rVV10", "program": "dft", "known_error": "In our tests on 74 crystals, 83 quadrupole couplings of various elements lay typically 10% from the measured ones, and within 25% four times in five, though small ones can be far off."}, "notes": ["The gradients are for atoms at rest. Vzz is the tensor's principal value of largest size. A coupling is the size of eQVzz/h, for the isotope's tabulated quadrupole moment Q (Stone, IAEA, INDC(NDS)-0833, 2021).", "Spin–orbit coupling is left out, which can move the gradients at and beside Sb. In our tests it moved some heavy elements' by next to nothing, and Bi's in Bi₂Se₃ by over half.", "The remaining notes are on the crystal's structure and ground state.", "Without spin–orbit coupling, a narrow gap in r²SCAN+rVV10 of a compound of Sb, Te, Hg or Tl can be too wide as well as too narrow."], "structure": {"cell": {"a": 4.392, "b": 16.537, "c": 7.512}, "sites": [["Sr", "4a", 0, 0.2175, 0], ["Ca", "4a", 0, 0.0285, 0.3551], ["Zn", "4a", 0, 0.4101, 0.1962], ["Sb", "4a", 0, 0.4305, 0.5681], ["As", "4a", 0, 0.1596, 0.609]], "relaxed_in": "r²SCAN+rVV10", "starting_structure": "a calculated one from the Open Quantum Materials Database"}, "values": {"sites": {"Sr": {"Vzz_1e21_V_per_m2": 4.12, "asymmetry": 0.47, "isotope": "87Sr", "quadrupole_coupling_size_MHz": 30.4, "highest_NQR_line_MHz": 4.97}, "Ca": {"Vzz_1e21_V_per_m2": -0.78, "asymmetry": 0.77, "isotope": "43Ca", "quadrupole_coupling_size_MHz": 0.774, "highest_NQR_line_MHz": 0.155}, "Zn": {"Vzz_1e21_V_per_m2": -2.2, "asymmetry": 0.6, "isotope": "67Zn", "quadrupole_coupling_size_MHz": 6.49, "highest_NQR_line_MHz": 1.83}, "Sb": {"Vzz_1e21_V_per_m2": -19.2, "asymmetry": 0.73, "isotope": "121Sb", "quadrupole_coupling_size_MHz": 252, "highest_NQR_line_MHz": 69.7}, "As": {"Vzz_1e21_V_per_m2": -12.7, "asymmetry": 0.67, "Vzz_axis": "at 86° to its shortest bond (to Zn)", "isotope": "75As", "quadrupole_coupling_size_MHz": 95.6, "highest_NQR_line_MHz": 51.3}}}, "ground_state": {"method": "r²SCAN+rVV10", "program": "dft", "energy_above_hull_meV_per_atom": 21, "magnetic_order": "none"}, "notes_on_the_results": {"notes": ["By Löwdin's projections, As's p orbital along the axis of Vzz holds 1.51 electrons, and the two across it 1.40 each on average. These counts move charge from anions to cations, so they compare only between sites with like neighbours, and to about 0.03 electron. In our tests an imbalance of under 0.2 electron followed the gradient poorly."]}, "run_times": {"this_property": ["r²SCAN+rVV10 single point with electric field gradients (10 atoms, 160 k-points): 31 s on 4 vCPUs (AMD EPYC).", "r²SCAN+rVV10 single point (10 atoms, 160 k-points): 43 s on 4 vCPUs (AMD EPYC).", "Together these used 4.9 vCPU-minutes."]}}